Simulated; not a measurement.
{"formula": "Pb2MgIrO6", "space_group": "P2_1/c", "property": "orbital make-up of the electronic states", "method": {"name": "r²SCAN, with Löwdin's projections of the states", "program": "our DFT code", "known_error": "In our tests on 61 crystals, our DFT code and VASP agreed within 0.05 eV on a centre and 1 point on a share nine times in ten, but another choice of orbitals often changes a share by 10 to 60% of itself, and typically moves a centre by 0.1 eV, or by 0.3 for an early metal's d and 0.7 for a metal's p."}, "notes": ["Our DFT code projects the states on free atoms' orbitals, made orthogonal by Löwdin's method, and our own script averages over energy, so counts and shares are approximate.", "A shell's centre is the mean energy of the middle 80% of its filled states, over all its element's atoms, and its marks are the means around their 10% and 90% points. Its count includes its share of the bonds, so a formally empty shell has one too.", "What a shell has below the lowest energy that is counted, as in the 2s bands of N, O and F, is left out, so its count can be short.", "Energies are from the Fermi level, and states are counted down to −12 eV, or −17 for Pb 6s. A shell may have gaps between its marks, so its centre is a mean and needn't be a level. Weight in a distant band can pull a mark far out, and the centre too.", "Densities of states are of both spins, and are converged to about 5%, except beside narrow peaks and in dips. Those at the Fermi level are averaged over about 0.1 eV, so beside a steep edge they take in its tail.", "The rest of the states lies in shells that aren't named, such as most elements' outer s, or in no orbital, as between the atoms. Most metals' empty p shells aren't projected on, so their neighbours' counts and shares take in part of that weight.", "These states are calculated without spin–orbit coupling, which would split Ir 5d and Pb 6p.", "The remaining notes are on the crystal's structure and ground state.", "Without a U, r²SCAN can turn an insulating oxide or halide with moments into a metal.", "The magnetic orders were compared without spin–orbit coupling, which is strong on Ir, and can change which is lowest.", "r²SCAN can give a metal moments that are too large, or that the real one lacks, and can choose the wrong order."], "structure": {"cell": {"a": 5.665, "b": 5.614, "c": 9.72, "beta": 126.19}, "sites": [["Pb", "4e", 0.2386, 0.0084, 0.7507], ["Mg", "2a", 0, 0, 0], ["Ir", "2d", 0.5, 0, 0.5], ["O", "4e", 0.2144, 0.2352, 0.4601], ["O", "4e", 0.2284, 0.7505, 0.4596], ["O", "4e", 0.3284, 0.0049, 0.2604]], "relaxed_in": "r²SCAN", "starting_structure": "a calculated one from the Alexandria database"}, "values": {"filled_shells": {"Pb 6s": {"electrons_per_atom": 1.8, "centre_eV": -6.36, "lower_mark_eV": -8.5, "upper_mark_eV": -1.3}, "Pb 6p": {"electrons_per_atom": 0.9, "centre_eV": -4.01, "lower_mark_eV": -6.9, "upper_mark_eV": -1.4}, "Ir 5d": {"electrons_per_atom": 6.1, "centre_eV": -5.12, "lower_mark_eV": -7.6, "upper_mark_eV": -0.7}, "O 2p": {"electrons_per_atom": 5.0, "centre_eV": -3.6, "lower_mark_eV": -6.9, "upper_mark_eV": -1.4}}, "states_at_the_fermi_level_per_eV_per_atom": 0.06, "mean_states_per_eV_per_atom_in_ranges_from_the_fermi_level": {"−1.5 to 0 eV": 0.33, "−0.3 to 0 eV": 0.13, "0 to 0.3 eV": 0.12, "0 to 1.5 eV": 0.2}, "shares_at_the_fermi_level_percent": {"O 2p": 50, "Ir 5d": 35, "Pb 6s": 8, "Pb 6p": 5, "the rest": 2}, "states_at_the_fermi_level_per_eV_per_atom_of_its_element": {"Pb 6s": 0.023, "Pb 6p": 0.015, "Ir 5d": 0.21, "O 2p": 0.05}}, "ground_state": {"method": "r²SCAN", "program": "our DFT code", "energy_above_hull_meV_per_atom": 45, "magnetic_order": "antiferromagnetic"}, "notes_on_the_results": {"notes": ["Within 1.5 eV of the Fermi level the density of states, per eV and atom and averaged over about 0.1 eV, is highest (0.56) at +0.50 eV. It stays above half of that from +0.28 to +0.83 eV. Within 1.5 eV of the Fermi level it is lowest (0.000) at the upper end of that range.", "The remaining notes are on the crystal's structure and ground state.", "Spin–orbit coupling takes the ground state's density of states at the Fermi level from 0.06 to 0.11 per eV per atom."]}, "run_times": {"this_property": ["Our DFT code, r²SCAN single point with density of states (20 atoms, 245 k-points, 1,296-point k-mesh for the density of states, spin-polarised): 4.7 min on 16 vCPUs (Intel Xeon)."]}}